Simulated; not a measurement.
{"formula": "Ba5P2O2", "space_group": "Ima2", "property": "point defect", "of": {"defect": "O vacancy", "site": ["O", "4a", 0, 0, 0.4008]}, "method": {"name": "DD-RSH-CAM supercell at one k-point, with the atoms held where r²SCAN+rVV10 left them after a search in PBEsol, and corrected for its size", "program": "VASP 6.6.1, with our DFT code for the band gap and the permittivities, and pydefect 0.10.1 for the correction", "known_error": "Seven anion vacancies' levels were 0.2 eV from measured ones on average."}, "notes": ["Each charge's spin was chosen at a k-point that splits degenerate levels, and in PBEsol unless another came close there, so a higher one may be the true one.", "In our tests on nine oxides of Zn, Cd or main-group metals, DD-RSH-CAM's gap was always wider than the measured one, by 0.7 eV on average. So this gap may be too wide, and levels may lie nearer one edge or both than is given.", "The remaining notes are on the crystal's structure and ground state.", "The gap in r²SCAN+rVV10 is typically 20 to 30% too narrow, by our tests."], "caution": "Some of these results are doubtful; see the notes after them.", "values": {"host_band_gap_eV": 2.19, "stable_charges": [2, 1, 0, -1], "transition_levels": [{"charges": "+2/+1", "above_valence_band_eV": 0.71, "below_conduction_band_eV": 1.48}, {"charges": "+1/0", "above_valence_band_eV": 1.72, "below_conduction_band_eV": 0.47}, {"charges": "0/-1", "above_valence_band_eV": 1.98, "below_conduction_band_eV": 0.21}]}, "structure": {"cell": {"a": 20.496, "b": 7.504, "c": 7.192}, "sites": [["Ba", "4b", 0.25, 0.1206, 0], ["Ba", "8c", 0.0138, 0.2443, 0.1445], ["Ba", "8c", 0.1409, 0.5624, 0.9267], ["P", "8c", 0.1085, 0.5199, 0.3866], ["O", "4a", 0, 0, 0.4008], ["O", "4b", 0.25, 0.0676, 0.3553]], "relaxed_in": "r²SCAN+rVV10", "starting_structure": "a calculated one from the Alexandria database"}, "ground_state": {"method": "r²SCAN+rVV10", "program": "our DFT code", "energy_above_hull_meV_per_atom": 20, "magnetic_order": "none"}, "notes_on_the_results": {"notes": ["Charges from +2 to −2 were calculated, in a supercell of 54 atoms whose images lie 10.4 Å apart. There, at one mean-value k-point, away from Γ, VASP relaxed 14 defect structures with PBEsol, and then, with r²SCAN+rVV10, the best at each charge that the defect held. A relaxation stops, often at its first step in the second functional, once it is predicted to gain under 4 meV more in the first or 8 meV in the second, and that gain is counted. One that runs out of steps may have up to 50 meV left. The size correction (after Kumagai and Oba) uses a static permittivity taken as 19 to 21 by axis. In our DFT code's perturbation theory with r²SCAN a polar vibration is too near zero in frequency to fix the permittivity, and that vibration is taken as real and very soft. Of two sites it is on the one that is lowest at a charge of +2, by 0.00 eV in PBEsol. Its other charges were started only there, and on another site its levels may differ.", "VASP then ran DD-RSH-CAM on five of the defect's structures and on the perfect cell, with the atoms held. Those are the states that were stable in r²SCAN or might become so, and the hybrid hasn't tested any other charge. The valence-band top is the perfect cell's highest level, moved by r²SCAN's step from its k-point to the true top, and the gap of 2.2 eV is DD-RSH-CAM's by our DFT code. DD-RSH-CAM's share of exact exchange falls from 100% at short range to 16% at long range, which is the inverse of the crystal's electronic permittivity, and is half way between at 0.4 Å.", "As the Fermi level rises through the gap, the defect's charge goes from +2 to +1, then 0, then −1. (+2/+1) lies 0.71 eV above the valence-band top and 1.48 eV below the conduction-band bottom. (+1/0) lies 1.72 eV above the valence-band top and 0.47 eV below the conduction-band bottom. (0/−1) lies 1.98 eV above the valence-band top and 0.21 eV below the conduction-band bottom.", "Counting from the valence-band top, the study from r²SCAN+rVV10's energies, in HSE06's gap of 1.9 eV, has (+2/+1) at 0.50 eV; (+1/0) at 1.47 eV; (0/−1) at 1.72 eV. That puts (+2/+1) 1.37 eV, (+1/0) 0.40 eV and (0/−1) 0.15 eV below HSE06's conduction-band bottom.", "At a charge of +2, its 6 nearest Ba (at first 2.61 to 2.93 Å away) move about 0.15 Å outwards. At a charge of +1, with one unpaired electron and 82% of the atoms' spin on six Ba, its 6 nearest Ba (at first 2.61 to 2.93 Å away) move about 0.1 Å outwards. At a charge of 0, with two unpaired electrons and 70% of the atoms' spin on six Ba, its 6 nearest Ba (at first 2.61 to 2.93 Å away) move by up to 0.4 Å outwards. At a charge of −1, with one unpaired electron and 36% of the atoms' spin on one Ba, its 6 nearest Ba (at first 2.61 to 2.93 Å away) move by up to 0.4 Å outwards and 0.1 Å inwards."]}, "run_times": {"this_property": ["Our DFT code, r²SCAN DFPT permittivity and Born charges with their ground state (18 atoms, 48 k-points, further k-points of its own for the field's response): 54 s on 16 vCPUs (AMD EPYC).", "Our DFT code, RPA@r²SCAN dielectric matrix at one q-point with its ground state (18 atoms, 3 k-points, 2,307 empty bands, 100 eV screening cutoff): 7.6 min on 16 vCPUs (Intel Xeon).", "Our DFT code, DD-RSH-CAM single point (18 atoms, 32 k-points): 2.9 min on 32 vCPUs (Intel Xeon).", "Our DFT code, DD-RSH-CAM's screened stand-in single point with band energies (18 atoms, 32 k-points, bands at 1 k-point): 3.2 min on 32 vCPUs (Intel Xeon).", "Our DFT code, r²SCAN single point, 2 runs (18 atoms): 23 s (24 k-points) and 48 s (72 k-points) on 4 vCPUs (AMD EPYC).", "Our DFT code, r²SCAN single point with band energies, 3 runs (18 atoms, 24 k-points): from 12 s (bands at 27 k-points) to 18 s (bands at 46 k-points) on 16 vCPUs (AMD EPYC), summing to 43 s.", "Our DFT code, HSE06 single point with band energies (18 atoms, 32 k-points, bands at 1 k-point): 2.2 min on 32 vCPUs (Intel Xeon).", "Our DFT code, r²SCAN single point with band energies (18 atoms, 32 k-points, bands at 4 k-points): 41 s on 4 vCPUs (Intel Xeon).", "Our DFT code, r²SCAN DFPT Γ-point phonons, permittivity and Born charges with their ground state (18 atoms, 32 k-points, further k-points of its own for the field's response): 1.9 min on 16 vCPUs (Intel Xeon).", "Our DFT code, r²SCAN DFPT Γ-point phonons with their ground state (18 atoms, 120 k-points): 3.6 min on 16 vCPUs (Intel Xeon).", "pydefect, finite-size charge corrections, 20 runs: 2 to 3 s each on 4 vCPUs (AMD EPYC), summing to 51 s.", "Its runs, timed or not, include those on the perfect crystal, and the semilocal search for the defect's structures."]}}